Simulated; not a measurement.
{"formula": "SrZrN2", "space_group": "I-42d", "property": "electric field gradients and quadrupole couplings", "method": {"name": "r²SCAN", "program": "dft", "known_error": "In our tests on 74 crystals, 83 quadrupole couplings of various elements lay typically 10% from the measured ones, and within 25% four times in five, though small ones can be far off."}, "notes": ["The gradients are for atoms at rest. Vzz is the tensor's principal value of largest size. A coupling is the size of eQVzz/h, for the isotope's tabulated quadrupole moment Q (Stone, IAEA, INDC(NDS)-0833, 2021).", "The remaining notes are on the crystal's structure and ground state.", "The gap in r²SCAN is typically 20 to 30% too narrow, by our tests."], "caution": "The crystal's structure or ground state is in some doubt; see the notes after the results.", "structure": {"cell": {"a": 5.82, "c": 8.424}, "sites": [["Sr", "4a", 0, 0, 0], ["Zr", "4b", 0, 0, 0.5], ["N", "8d", 0.3197, 0.25, 0.125]], "relaxed_in": "r²SCAN", "starting_structure": "a calculated one from the Alexandria database"}, "values": {"sites": {"Sr": {"Vzz_1e21_V_per_m2": 9.07, "asymmetry": 0.0, "isotope": "87Sr", "quadrupole_coupling_size_MHz": 66.9, "highest_NQR_line_MHz": 11.2}, "Zr": {"Vzz_1e21_V_per_m2": 8.33, "asymmetry": 0.0, "isotope": "91Zr", "quadrupole_coupling_size_MHz": 35.4, "highest_NQR_line_MHz": 10.6}, "N": {"Vzz_1e21_V_per_m2": 2.25, "asymmetry": 0.77, "Vzz_axis": "at 89° to its shortest bond (to Zr)", "isotope": "14N", "quadrupole_coupling_size_MHz": 1.11, "highest_NQR_line_MHz": 1.05}}}, "ground_state": {"method": "r²SCAN", "program": "dft", "energy_above_hull_meV_per_atom": 79, "magnetic_order": "none"}, "notes_on_the_results": {"notes": ["By Löwdin's projections, N's p orbital along the axis of Vzz holds 1.40 electrons, and the two across it 1.42 each on average. These counts move charge from anions to cations, so they compare only between sites with like neighbours, and to about 0.03 electron. In our tests an imbalance of under 0.2 electron followed the gradient poorly.", "The remaining notes are on the crystal's structure and ground state.", "The crystal lies 79 meV per atom above another structure of this formula, one from the Materials Project in space group P4/nmm.", "Another structure of this formula, one from the Materials Project in space group R-3m, lies 76 meV per atom below the crystal."]}, "run_times": {"this_property": ["r²SCAN single point with electric field gradients (8 atoms, 7×7×7 k-mesh): 14 s on 4 vCPUs (Intel Xeon).", "r²SCAN single point (8 atoms, 7×7×7 k-mesh): 20 s on 4 vCPUs (Intel Xeon).", "Together these used 2.3 vCPU-minutes."]}}